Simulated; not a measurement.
{"formula": "K2PbCl4F2", "space_group": "C2/m", "property": "orbital make-up of the electronic states", "method": {"name": "r²SCAN+rVV10, with Löwdin's projections of the states", "program": "our DFT code", "known_error": "In our tests on 61 crystals, our DFT code and VASP agreed within 0.05 eV on a centre and 1 point on a share nine times in ten, but another choice of orbitals often changes a share by 10 to 60% of itself, and typically moves a centre by 0.1 eV, or by 0.3 for an early metal's d and 0.7 for a metal's p."}, "notes": ["Our DFT code projects the states on free atoms' orbitals, made orthogonal by Löwdin's method, and our own script averages over energy, so counts and shares are approximate.", "A shell's centre is the mean energy of the middle 80% of its filled states, over all its element's atoms, and its marks are the means around their 10% and 90% points. Its count includes its share of the bonds, so a formally empty shell has one too.", "What a shell has below the lowest energy that is counted, as in the 2s bands of N, O and F, is left out, so its count can be short.", "Energies are from the valence-band top, and states are counted down to −12 eV, or −17 for K 3p and Pb 6s. A shell may have gaps between its marks, so its centre is a mean and needn't be a level. Weight in a distant band can pull a mark far out, and the centre too.", "The shares of the highest filled and the lowest empty state are means over any states that are degenerate with them. Those within 0.3 eV can differ, since a flatter band nearby can outweigh that state.", "The rest of the states lies in shells that aren't named, such as most elements' outer s, or in no orbital, as between the atoms. Most metals' empty p shells aren't projected on, so their neighbours' counts and shares take in part of that weight.", "These states are calculated without spin–orbit coupling, which would split Pb 6p.", "The remaining notes are on the crystal's structure and ground state.", "The gap of a halide in r²SCAN+rVV10 is typically 25 to 35% too narrow, by our tests."], "caution": "The crystal's structure or ground state is in some doubt; see the notes after the results.", "values": {"filled_shells": {"K 3p": {"electrons_per_atom": 6.0, "centre_eV": -11.1, "lower_mark_eV": -11.1, "upper_mark_eV": -11.0}, "Pb 6s": {"electrons_per_atom": 1.1, "centre_eV": -7.19, "lower_mark_eV": -12.8, "upper_mark_eV": -6.7}, "Pb 6p": {"electrons_per_atom": 1.0, "centre_eV": -3.03, "lower_mark_eV": -3.5, "upper_mark_eV": -1.9}, "Cl 3p": {"electrons_per_atom": 5.5, "centre_eV": -1.17, "lower_mark_eV": -2.8, "upper_mark_eV": -0.4}, "F 2p": {"electrons_per_atom": 5.6, "centre_eV": -2.17, "lower_mark_eV": -3.7, "upper_mark_eV": -1.2}}, "shares_within_0.3_eV_of_the_valence_band_top_percent": {"Cl 3p": 99, "the rest": 1}, "shares_within_0.3_eV_of_the_conduction_band_bottom_percent": {"Cl 3p": 39, "Pb 6s": 36, "F 2p": 15, "the rest": 10}, "shares_of_the_highest_filled_state_percent": {"Cl 3p": 100}, "shares_of_the_lowest_empty_state_percent": {"Cl 3p": 37, "Pb 6s": 35, "F 2p": 15, "the rest": 13}}, "structure": {"cell": {"a": 11.234, "b": 6.991, "c": 6.972, "beta": 127.19}, "sites": [["K", "4i", 0.2526, 0, 0.7029], ["Pb", "2a", 0, 0, 0], ["Cl", "8j", 0.0399, 0.2539, 0.7888], ["F", "4i", 0.2258, 0, 0.3011]], "relaxed_in": "r²SCAN+rVV10", "starting_structure": "a calculated one from the Alexandria database"}, "ground_state": {"method": "r²SCAN+rVV10", "program": "our DFT code", "energy_above_hull_meV_per_atom": 25, "magnetic_order": "none"}, "notes_on_the_results": {"notes": ["The highest energy at which K 3p holds most of the states is −11.00 eV, and the next band begins 4.00 eV above that.", "The remaining notes are on the crystal's structure and ground state.", "The crystal's relaxation moved far from the starting structure."]}, "run_times": {"this_property": ["Our DFT code, r²SCAN+rVV10 single point with density of states (9 atoms, 5×5×5 k-mesh, 11×11×11 k-mesh for the density of states): 26 s on 16 vCPUs (Intel Xeon)."]}}